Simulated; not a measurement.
{"formula": "BaRuIn4", "space_group": "Pmma", "property": "electric field gradients and quadrupole couplings", "method": {"name": "r²SCAN", "program": "dft", "known_error": "In our tests on 74 crystals, 83 quadrupole couplings of various elements lay typically 10% from the measured ones, and within 25% four times in five, though small ones can be far off."}, "notes": ["The gradients are for atoms at rest. Vzz is the tensor's principal value of largest size. A coupling is the size of eQVzz/h, for the isotope's tabulated quadrupole moment Q (Stone, IAEA, INDC(NDS)-0833, 2021). A site's number counts its element's sites in the structure's order.", "Spin–orbit coupling is left out, which can move the gradients at and beside In. In our tests it moved some heavy elements' by next to nothing, and Bi's in Bi₂Se₃ by over half."], "caution": "Some of these results are doubtful; see the notes after them.", "values": {"sites": {"Ba": {"Vzz_1e21_V_per_m2": -6.49, "asymmetry": 0.71, "isotope": "137Ba", "quadrupole_coupling_size_MHz": 37.0, "highest_NQR_line_MHz": 20.0}, "Ru": {"Vzz_1e21_V_per_m2": 1.73, "asymmetry": 0.67, "isotope": "101Ru", "quadrupole_coupling_size_MHz": 19.3, "highest_NQR_line_MHz": 5.39}, "In1": {"Vzz_1e21_V_per_m2": -29.4, "asymmetry": 0.14, "Vzz_axis": "towards a neighbouring Ru", "isotope": "115In", "quadrupole_coupling_size_MHz": 548, "highest_NQR_line_MHz": 91.2}, "In2": {"Vzz_1e21_V_per_m2": 12.2, "asymmetry": 0.08, "Vzz_axis": "along a", "isotope": "115In", "quadrupole_coupling_size_MHz": 227, "highest_NQR_line_MHz": 37.8}, "In3": {"Vzz_1e21_V_per_m2": 12.1, "asymmetry": 0.94, "Vzz_axis": "at 85° to its shortest bond (to Ru)", "isotope": "115In", "quadrupole_coupling_size_MHz": 226, "highest_NQR_line_MHz": 34.8}}}, "structure": {"cell": {"a": 8.655, "b": 4.433, "c": 8.085}, "sites": [["Ba", "2e", 0.25, 0, 0.3905], ["Ru", "2e", 0.25, 0, 0.819], ["In", "2a", 0, 0, 0], ["In", "2f", 0.25, 0.5, 0.0519], ["In", "4j", 0.0724, 0.5, 0.7072]], "relaxed_in": "r²SCAN", "starting_structure": "a calculated one from the Open Quantum Materials Database"}, "ground_state": {"method": "r²SCAN", "program": "dft", "energy_above_hull_meV_per_atom": 81, "magnetic_order": "none"}, "notes_on_the_results": {"notes": ["By Löwdin's projections, In1's p orbital along the axis of Vzz holds 0.80 electrons, and the two across it 0.57 each on average; In2's p orbital along the axis of Vzz holds 0.57 electrons, and the two across it 0.70 each on average; In3's p orbital along the axis of Vzz holds 0.58 electrons, and the two across it 0.70 each on average. These counts move charge from anions to cations, so they compare only between sites with like neighbours, and to about 0.03 electron. In our tests such counts followed large changes of a gradient, but not always those of about 10%.", "At Ba and Ru, a coarser mesh of k-points may change the gradient by up to a quarter, or by 0.04 × 10²¹ V/m² where it is small.", "Where the asymmetry is near 1, Vzz's sign and axis say little."]}, "run_times": {"this_property": ["r²SCAN single point with electric field gradients, 2 runs (12 atoms): 8 s (300 k-points) and 20 s (560 k-points) on 16 vCPUs (AMD EPYC).", "r²SCAN single point (12 atoms, 300 k-points): 16 s on 16 vCPUs (AMD EPYC).", "Together these used 12 vCPU-minutes."]}}